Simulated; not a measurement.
{"formula": "K4Nb2S11", "space_group": "Pca2_1", "property": "effective masses", "method": {"name": "r²SCAN+rVV10 without spin–orbit coupling or phonons, as the bare bands' conductivity masses, averaged over each edge's carriers at 300 K", "program": "The DFT code and BoltzTraP2 26.3.1", "known_error": "We have no test on bands as narrow as its holes', whose masses depend strongly on the functional, and whose real carriers often hop as small polarons, while in our tests the electrons' masses of 12 semiconductors were 8% off HSE06's."}, "notes": ["A carrier's mass is the harmonic mean over directions.", "The distance to the next band is the least at one k-point, among the states within 0.1 eV of the edge.", "Values are capped at 50 mₑ. A heavier mass is only rough, and the interpolation's noise can make it far too light.", "Coordinates of k are in the reciprocal axes of the conventional cell.", "The remaining notes are on the crystal's structure and ground state.", "The gap in r²SCAN+rVV10 is typically 20 to 30% too narrow, by our tests."], "structure": {"cell": {"a": 13.093, "b": 7.417, "c": 17.83}, "sites": [["K", "4a", 0.038, 0.2102, 0], ["K", "4a", 0.0853, 0.1824, 0.2973], ["K", "4a", 0.2121, 0.8024, 0.1504], ["K", "4a", 0.226, 0.6494, 0.8983], ["Nb", "4a", 0.0635, 0.259, 0.7453], ["Nb", "4a", 0.1211, 0.2046, 0.5562], ["S", "4a", 0.0192, 0.4737, 0.6432], ["S", "4a", 0.0221, 0.0237, 0.6498], ["S", "4a", 0.0478, 0.7609, 1.0016], ["S", "4a", 0.0608, 0.4025, 0.4502], ["S", "4a", 0.0836, 0.7463, 0.309], ["S", "4a", 0.1023, 0.5817, 0.7313], ["S", "4a", 0.1636, 0.0113, 0.8003], ["S", "4a", 0.184, 0.2559, 0.8538], ["S", "4a", 0.1904, 0.9745, 0.493], ["S", "4a", 0.2355, 0.415, 0.0725], ["S", "4a", 0.2473, 0.2347, 0.6604]], "relaxed_in": "r²SCAN+rVV10", "starting_structure": "a measured one from the Crystallography Open Database"}, "values": {"electron_mass_mₑ": 2.5, "electron_masses_by_direction_mₑ": {"along c": 1.2, "along b": 3.6, "along a": 9.2}, "electron_density_of_states_mass_mₑ": 3.3, "effective_density_of_conduction_states_at_300_K_per_cm3": 1.5e+20, "conduction_bottom_at": "zone-boundary point k = (0, 0.5, 0)", "distance_to_the_next_conduction_band_eV": 0.0, "hole_mass_mₑ": 7.4, "hole_masses_by_direction_mₑ": {"along b": 3.0, "along c": 18, "along a": "over 50"}, "hole_density_of_states_mass_mₑ": 7.9, "effective_density_of_valence_states_at_300_K_per_cm3": 5.6e+20, "valence_top_at": "zone-boundary point k = (0, 0.5, 0)", "distance_to_the_next_valence_band_eV": 0.0}, "ground_state": {"method": "r²SCAN+rVV10", "program": "dft", "energy_above_hull_meV_per_atom": 0, "magnetic_order": "none"}, "notes_on_the_results": {"notes": ["Holes, whose edge lies at the zone-boundary point k = (0, 0.5, 0): 2.97 mₑ along b, 18.2 along c and 60 along a, with a harmonic mean of 7.35. Their density-of-states mass, with all bands and valleys, is 7.93 mₑ. At the edge's own wavevector, the next band lies 0.01 eV lower. Among the states within 0.1 eV of the edge, that vertical distance falls to zero."]}, "run_times": {"this_property": ["r²SCAN+rVV10 single point with band energies, 7 runs (68 atoms, 6 k-points): from 21 s (bands at 1 k-point) to 18 min (bands at 320 k-points) on 16 vCPUs (Intel Xeon), summing to 47 min.", "BoltzTraP2, band interpolation and Boltzmann transport (68 atoms, 26 bands, 359 irreducible k-points): 8 s on 4 vCPUs (Intel Xeon).", "Together these used 13 vCPU-hours."]}}